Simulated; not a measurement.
{"formula": "ZnTe", "space_group": "F-43m", "property": "Bader charges", "method": {"name": "r²SCAN+rVV10, with Bader's analysis of the density", "program": "our DFT code", "known_error": "In our tests on over 100 crystals, our DFT code's and VASP's mean charges of an element differed by 0.01 e in the median, and by about 0.3 e at most, in perchlorates, where our DFT code's match a calculation with all the electrons."}, "notes": ["A Bader charge is not an oxidation state: in a salt it's usually smaller, and in an alloy it also counts how the atoms share the space.", "Our own script averages the atoms' charges, and gives any maximum of the density on a bond between two like atoms of a non-metal or metalloid to those atoms.", "The values leave out spin–orbit coupling.", "The remaining notes are on the crystal's structure and ground state.", "The gap in r²SCAN+rVV10 is typically 20 to 30% too narrow, by our tests.", "With spin–orbit coupling a gap in r²SCAN+rVV10 is usually too narrow, so it needn't be nearer the real one than the gap without."], "structure": {"cell": {"a": 6.082}, "sites": [["Zn", "4a", 0, 0, 0], ["Te", "4c", 0.25, 0.25, 0.25]], "relaxed_in": "r²SCAN+rVV10", "starting_structure": "a calculated one from the Materials Project"}, "values": {"mean_charges_e": {"Zn": 0.59, "Te": -0.59}, "mean_basin_volumes_Å3": {"Zn": 16.9, "Te": 39.4}}, "ground_state": {"method": "r²SCAN+rVV10", "program": "our DFT code", "energy_above_hull_meV_per_atom": 0, "magnetic_order": "none"}, "notes_on_the_results": {"notes": ["The remaining notes are on the crystal's structure and ground state.", "The crystal's relaxation began in space group P3_1 with 6 atoms in the primitive cell, and ended within 0.03 Å of the higher symmetry of space group F-43m."]}, "run_times": {"this_property": ["Our DFT code, r²SCAN+rVV10 single point with Bader charges (2 atoms, 9×9×9 k-mesh): 6 s on 4 vCPUs (AMD EPYC)."]}}